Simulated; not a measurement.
{"formula": "Nb4GaC3", "space_group": "P6_3/mmc", "property": "plasma frequency and Fermi velocity", "method": {"name": "r²SCAN", "program": "The DFT code and BoltzTraP2 26.3.1", "known_error": "In our tests on 28 metals, its plasma frequencies missed the measured ones by 13% in the median and were mostly too high, most of all in the magnets Fe and FeSn, at 1.7 and 2.6 times the measured."}, "notes": ["BoltzTraP2 interpolated the bands from 644 irreducible k-points. The sums over the Fermi surface are at 300 K, without spin–orbit coupling. The plasma frequency is Drude's, unscreened. All electrons are taken to have one mean free path λ, which isn't calculated. Correlations that make electrons heavier are left out."], "values": {"plasma_frequency_eV": 3.52, "rms_fermi_velocity_1e5_m_per_s": 4.61, "resistivity_times_mean_free_path_1e-16_ohm_m2": 19.2, "lowest_plasma_frequency_eV": 2.87, "highest_plasma_frequency_eV": 3.8, "resistivity_times_mean_free_path_along_best_axis_1e-16_ohm_m2": 16.7, "resistivity_times_mean_free_path_along_worst_axis_1e-16_ohm_m2": 27.5}, "structure": {"cell": {"a": 3.153, "c": 23.933}, "sites": [["Nb", "4e", 0, 0, 0.1586], ["Nb", "4f", "1/3", "2/3", 0.0559], ["Ga", "2c", "1/3", "2/3", 0.25], ["C", "2a", 0, 0, 0], ["C", "4f", "1/3", "2/3", 0.6096]], "relaxed_in": "r²SCAN", "starting_structure": "a calculated one, made by putting other elements into a structure from the Materials Project or the Crystallography Open Database and relaxing it with the learned potential PET-OMat"}, "ground_state": {"method": "r²SCAN", "program": "dft", "energy_above_hull_meV_per_atom": 0, "magnetic_order": "none"}, "notes_on_the_results": {"notes": ["The plasma frequency is 3.80 eV in the ab plane and 2.87 along c, with a root mean square of 3.52. On their own k-mesh, these sums have 0.29 states per eV and atom at the Fermi level.", "The resistivity times λ is 16.7 × 10⁻¹⁶ Ω m² in the ab plane and 27.5 along c, with a harmonic mean of 19.2."]}, "run_times": {"this_property": ["r²SCAN single point with band energies, 7 runs (16 atoms, 294 k-points): from 8 s (bands at 54 k-points) to 27 s (bands at 644 k-points) on 16 vCPUs (AMD EPYC), summing to 1.9 min.", "BoltzTraP2, band interpolation and Boltzmann transport, 4 runs (16 atoms, 8 bands): from 5 s (54 irreducible k-points) to 10 s (644 irreducible k-points) on 4 vCPUs (AMD EPYC), summing to 25 s.", "Together these used 33 vCPU-minutes."]}}